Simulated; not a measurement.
{"formula": "KInUCl6", "space_group": "P-31c", "property": "magnetic ordering temperature, exchange couplings and magnons", "method": {"name": "r²SCAN+U (U = 1 eV on uranium) fit to collinear orders' energies, with a classical Monte Carlo", "program": "The DFT code and UppASD 6.0.2", "known_error": "Our tests had too few crystals with such spins to give its error."}, "notes": ["These values belong to the calculated collinear order, which may well not be the real one, and another order would have others.", "The couplings are from the energies of collinear orders, with the relaxed crystal held. 9 runs were made, in cells of up to 36 atoms. The k-meshes have 9 to 18 points.", "The remaining notes are on the crystal's structure and ground state.", "The ground state's moments on uranium are the spins alone, without the orbital moments that spin–orbit coupling brings. The real moments on uranium, and their order, may be quite different, or they may vanish.", "In our tests on UO₂, CeO₂ and CeF₃, the gap in r²SCAN+U was about 1 to 3 eV too narrow (against the measured gaps in Chen and Kaltsoyannis, J. Phys. Chem. C 126, 11426, 2022; Lukens et al., Chemical Science, 2023; and Itoh et al., Journal of Luminescence, 2009).", "With spin–orbit coupling a gap in r²SCAN+U is usually too narrow, so it needn't be nearer the real one than the gap without.", "r²SCAN+U can choose the wrong magnetic order, or give one to a crystal that really has none."], "caution": "Some of these results are doubtful; see the notes after them.", "values": {"curie_temperature_K": null}, "structure": {"cell": {"a": 7.706, "c": 12.214}, "sites": [["K", "2b", 0, 0, 0], ["In", "2c", "1/3", "2/3", 0.25], ["U", "2d", "2/3", "1/3", 0.25], ["Cl", "12i", 0.0514, 0.3849, 0.6271]], "relaxed_in": "r²SCAN+U (U = 1 eV on uranium)", "starting_structure": "a calculated one from the Alexandria database"}, "ground_state": {"method": "r²SCAN+U", "program": "dft", "energy_above_hull_meV_per_atom": 73, "magnetic_order": "ferromagnetic", "kind_of_order_is_decided_in_this_method": false}, "notes_on_the_results": {"notes": ["The fit is too poor for any of the figures below to be given as a value. Such a misfit comes from couplings of more than two spins, from orbitals that are filled differently in different orders, or from longer couplings than could be fitted.", "They are fitted to E = −Σ J e·e over pairs of unit vectors, so a positive J favours parallel spins. There are 2 couplings, out to 7.7 Å, which take in those of longer bonds. Of the couplings, 1 is too small to tell from none, and taken as none. The fit misses the energies by 0.00 meV per spin, where those energies span 0.02 meV per spin. The spins are U 2.0 μB, by the orders' net moments. Spin–orbit coupling is left out, and the functional describes the f moments of U badly, so what follows may be far from the truth.", "No coupling reaches 0.01 meV, so its spins are as good as free, and there are no values.", "The remaining notes are on the crystal's structure and ground state.", "The magnetic order is undecided, since the lowest states are too close to rank with confidence. The spins lie 7.6 Å or more apart and hardly couple, so they would be paramagnetic at all but the lowest temperatures."]}, "run_times": {"this_property": ["r²SCAN+U single point, 2 runs (18 atoms, 18 k-points, spin-polarised): 67 s to 1.8 min each on 4 vCPUs (Intel Xeon).", "r²SCAN+U single point, 7 runs (36 atoms, spin-polarised): from 28 s to 66 s (both of those: 9 k-points) on 16 vCPUs, summing to 5.8 min.", "Together these used 1.7 vCPU-hours."]}}